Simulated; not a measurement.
{"formula": "TlCrGe2Br8", "space_group": "P-3", "property": "magnetic ground state among collinear orders", "method": {"name": "r²SCAN+U+rVV10 (U = 1 eV on Cr)", "program": "dft", "known_error": "On oxides and halides with a U in our tests, it told rightly whether a magnet has a net moment or is an antiferromagnet in 158 of 184, missed measured ordered moments by 0.3 μB on average, and gave an order to 10 of 11 that really have none. Its competing phases and elements may have used any of our builds. Put on one zero, their energies agreed within 0.13 meV per atom in nine of ten, but about one magnetic run in fifty ended in another state."}, "notes": ["The moments are spins alone, and a site's is that within a sphere whose radius is about 0.4 of its atom's shortest bond.", "The values with spin–orbit coupling rest on a further run, with no atom moved and the spins started along c. All the others leave it out.", "In our tests on five chlorides and bromides, the gap in r²SCAN with a U was up to 1.5 eV too narrow."], "caution": "Some of these results are doubtful; see the notes after them.", "structure": {"cell": {"a": 6.888, "c": 8.49}, "sites": [["Tl", "1a", 0, 0, 0], ["Cr", "1b", 0, 0, 0.5], ["Ge", "2d", "1/3", "2/3", 0.3322], ["Br", "2d", "1/3", "2/3", 0.0485], ["Br", "6g", 0.0716, 0.3249, 0.6731]], "relaxed_in": "r²SCAN+U+rVV10 (U = 1 eV on Cr)", "starting_structure": "a calculated one from the Alexandria database"}, "values": {"magnetic_order": "ferromagnetic", "kind_of_order_is_decided_in_this_method": false, "net_moment_μB_per_formula_unit": 3.0, "magnetisation_T": 0.1, "site_moments_μB": {"Cr": 2.88}, "with_spin_orbit": {"sizes_of_spin_moments_μB": {"Cr": 2.88}, "net_spin_moment_μB_per_formula_unit": 3.0}, "without_it_on_the_same_k_points": {"sizes_of_spin_moments_μB": {"Cr": 2.88}, "net_spin_moment_μB_per_formula_unit": 3.0}, "list_of_orders": [{"order": "parallel spins", "energy_meV_per_magnetic_atom": 0}, {"order": "spins opposed in none of the Cr–Cr pairs at 6.89 Å and all at 8.49 Å", "energy_meV_per_magnetic_atom": 0.1}, {"order": "spins opposed in 2/3 of the Cr–Cr pairs at 6.89 Å and none at 8.49 Å", "energy_meV_per_magnetic_atom": 0.4}, {"order": "spins opposed in 2/3 of the Cr–Cr pairs at 6.89 Å and all at 8.49 Å", "energy_meV_per_magnetic_atom": 0.5}]}, "ground_state": {"method": "r²SCAN+U+rVV10", "program": "dft", "energy_above_hull_meV_per_atom": 41}, "notes_on_the_results": {"notes": ["By their coarse meshes of k-points, the list's energies can be several meV off.", "The lowest orders that were compared lie within 1 meV per magnetic atom of each other, so in this method the crystal would order only below about 10 K, if at all, unless other pairs of spins couple more strongly.", "The magnetic order is undecided, since the lowest states are too close to rank with confidence. One of them has opposed spins and no net moment, and the values are for another.", "This is the lowest state found from five collinear starts. The list's distances and energies, per Cr, are from rougher runs with fewer k-points, on the structure relaxed from parallel spins. With the full k-points, and relaxed only where that promised a gain, the best other state lies 0.1 meV per Cr higher. In the rougher runs, an opposed order at +0.4 meV per Cr has a gap in r²SCAN+U+rVV10 that is 0.11 eV wider than parallel spins'. The list leaves out the state without moments, which lies at +3086."]}}